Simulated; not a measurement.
{"material": "amorphous Sc₂O₃ on InGaAs₂", "family": "amorphous insulators on silicon, germanium and other cubic channels", "design": {"channel": "InGaAs2", "host": "Sc", "guest": null, "share": 0.5, "nitrogen": 0}, "what": "one periodic stack of amorphous Sc₂O₃ and InGaAs₂(001), with two interfaces", "formula": "Ga24In24Sc58As40O99", "method": "A stack is periodic, with two abrupt interfaces on InGaAs₂(001), and has no native oxide, interlayer, hydrogen or fixed charge. Both of the channel's faces end in Ga and In. The insulator has just enough extra anions to take the electrons of the faces' cut bonds. The channel is an unstrained, ordered cell of eight atoms, and not a random alloy. The insulator was melted and quenched between the faces by the learned potential PET-MAD, with every mass set to 25 u, under restraints that keep the channel whole, its back bonds free of anions, the anions apart and the film unpolarised. Then r²SCAN relaxed it for up to about eight steps at one k-point, with the channel's inner planes held, and lined up the two sides by the potentials at their atoms. The insulator's edges are medians over 6 cells of the glass alone, which PET-MAD quenched and r²SCAN relaxed. They are from PBE0 with 1/ε∞ of exact exchange, in one snapshot of PET-MAD's zero-point and 300 K vibrations. The channel's edges are HSE06's at r²SCAN's lattice, with the valence edge raised as spin–orbit coupling raises r²SCAN's. The code is our DFT code, but for the channel's lattice and spin–orbit shift and the glass's ε∞, which are VASP's.", "check_against_measurements": {"summary": "This method failed its check, against internal photoemission from one group on 12 channels and photoemission from seven groups on silicon. Between channels, a change in the insulator's conduction edge over the channel's valence edge was 0.68 eV off (root mean square), where 0.5 was allowed and predicting no change gives 0.70. A change of insulator was 0.69 eV off for electrons, against 0.64, and 0.87 for holes, against 0.92. Without silica, both were about twice as far off as predicting no change. Against internal photoemission, the conduction edges of insulators other than silica lay 0.5 eV too low on silicon, on average, and 0.5 eV too high on germanium. Barriers for holes were 0.7 eV too high on average, and Al₂O₃'s and HfO₂'s on silicon 0.9 to 2.3 eV too high. Nine of the alloy channels weren't compared, SiGe among them. The channel's gap, which the barrier for electrons subtracts, is unchecked, as are the density, the permittivity and the bonds.", "properties": {}}, "caveats": ["The potential feels no long-range field, and it sets where the ions near the interface end up, and so the interface's dipole. Melting eight pairs again in r²SCAN moved their mean barriers by up to 0.7 eV, and the standard errors leave that out.", "A stack has a gap if r²SCAN gives it over 0.3 eV at its one k-point. The others are averaged in, and the mean is unsound if they are the majority.", "By our own rule, a cell is partly crystallised if its cations' strongest Bragg peak is over half a perfect crystal's. Glassy ones have 0.15 to 0.4 of it, and some lie between.", "The hybrid's gaps of these glasses can miss those of real films by about 2 eV either way. Silica's is 9.9 eV against a measured 8.9 (Afanas'ev and Stesmans, 2000)."], "this_stack": {"electron_barrier_ev": 3.058, "hole_barrier_ev": 2.198, "r2scan_gap_at_one_k_point_ev": 1.094}, "mean_of_all_stacks": {"electron_barrier_ev": 2.674, "hole_barrier_ev": 2.582, "percent_with_a_gap": 100.0}, "partly_crystallised": false, "strongest_bragg_peak_of_the_cations": 0.195, "mean_atom_of_the_channel_faces": {"bonds_to_insulator_anions": 2.0, "bonds_to_insulator_cations": 0.125, "bonds_along_the_face": 0.0, "share_with_under_four_bonds": 0.188}, "largest_force_left_ev_angstrom": 0.086, "quench_ps": 13.8, "structure_from_learned_potential": {"lattice_angstrom": [[11.782, 0.0, 0.0], [0.0, 11.782, 0.0], [0.0, 0.0, 32.751]], "sites_fractional": [["Ga", 0.0006, 0.0121, 0.4466], ["In", 0.2291, 0.2088, 0.4536], ["Ga", 0.0273, 0.4821, 0.4528], ["In", 0.1978, 0.7156, 0.4722], ["Ga", 0.5158, 0.0018, 0.4496], ["In", 0.7989, 0.3148, 0.4546], ["Ga", 0.5135, 0.5092, 0.4478], ["In", 0.7287, 0.7377, 0.4441], ["As", 0.1288, 0.3621, 0.404], ["As", 0.3885, 0.1215, 0.4081], ["As", 0.1142, 0.8625, 0.4104], ["As", 0.3756, 0.6355, 0.411], ["As", 0.6245, 0.3757, 0.4055], ["As", 0.8841, 0.1436, 0.407], ["As", 0.6136, 0.8764, 0.4004], ["As", 0.8948, 0.621, 0.41], ["Ga", 0.003, 0.2539, 0.3588], ["In", 0.2483, 0.993, 0.3626], ["Ga", 0.9999, 0.7483, 0.3615], ["In", 0.2567, 0.5044, 0.3615], ["Ga", 0.5019, 0.2507, 0.3607], ["In", 0.7554, 0.0074, 0.3602], ["Ga", 0.4912, 0.7449, 0.36], ["In", 0.7566, 0.5054, 0.3603], ["As", 0.1151, 0.125, 0.3148], ["As", 0.385, 0.375, 0.3148], ["As", 0.1151, 0.625, 0.3148], ["As", 0.385, 0.875, 0.3148], ["As", 0.6151, 0.125, 0.3148], ["As", 0.885, 0.375, 0.3148], ["As", 0.6151, 0.625, 0.3148], ["As", 0.885, 0.875, 0.3148], ["Ga", 0.0, 0.0, 0.2698], ["In", 0.25, 0.25, 0.2698], ["Ga", 0.0, 0.5, 0.2698], ["In", 0.25, 0.75, 0.2698], ["Ga", 0.5, 0.0, 0.2698], ["In", 0.75, 0.25, 0.2698], ["Ga", 0.5, 0.5, 0.2698], ["In", 0.75, 0.75, 0.2698], ["As", 0.1151, 0.375, 0.2248], ["As", 0.385, 0.125, 0.2248], ["As", 0.1151, 0.875, 0.2248], ["As", 0.385, 0.625, 0.2248], ["As", 0.6151, 0.375, 0.2248], ["As", 0.885, 0.125, 0.2248], ["As", 0.6151, 0.875, 0.2248], ["As", 0.885, 0.625, 0.2248], ["Ga", 0.0, 0.25, 0.1799], ["In", 0.25, 0.0, 0.1799], ["Ga", 0.0, 0.75, 0.1799], ["In", 0.25, 0.5, 0.1799], ["Ga", 0.5, 0.25, 0.1799], ["In", 0.75, 0.0, 0.1799], ["Ga", 0.5, 0.75, 0.1799], ["In", 0.75, 0.5, 0.1799], ["As", 0.1151, 0.125, 0.1349], ["As", 0.385, 0.375, 0.1349], ["As", 0.1151, 0.625, 0.1349], ["As", 0.385, 0.875, 0.1349], ["As", 0.6151, 0.125, 0.1349], ["As", 0.885, 0.375, 0.1349], ["As", 0.6151, 0.625, 0.1349], ["As", 0.885, 0.875, 0.1349], ["Ga", 0.0012, 0.9954, 0.0902], ["In", 0.2509, 0.2531, 0.0896], ["Ga", 0.9928, 0.5053, 0.0895], ["In", 0.2528, 0.7486, 0.0883], ["Ga", 0.4946, 0.0064, 0.0922], ["In", 0.7511, 0.2567, 0.088], ["Ga", 0.4993, 0.4975, 0.0891], ["In", 0.7559, 0.7488, 0.0876], ["As", 0.1209, 0.3934, 0.045], ["As", 0.3855, 0.127, 0.0452], ["As", 0.1285, 0.8933, 0.0438], ["As", 0.381, 0.6132, 0.0426], ["As", 0.6213, 0.3875, 0.0407], ["As", 0.8883, 0.1242, 0.0403], ["As", 0.6119, 0.8861, 0.0487], ["As", 0.8785, 0.6178, 0.0368], ["Ga", 0.0486, 0.2308, 0.0104], ["In", 0.2604, 0.0244, 0.9892], ["Ga", 0.0443, 0.7259, 0.0144], ["In", 0.2415, 0.5062, 0.9882], ["Ga", 0.502, 0.2529, 0.0005], ["In", 0.6983, 0.0485, 0.0051], ["Ga", 0.4916, 0.7618, 0.0062], ["In", 0.6848, 0.5499, 0.9869], ["O", 0.3869, 0.2877, 0.6427], ["O", 0.0788, 0.5389, 0.6994], ["O", 0.6694, 0.2474, 0.7883], ["O", 0.4961, 0.5267, 0.7191], ["Sc", 0.8094, 0.3298, 0.8221], ["Sc", 0.5595, 0.1379, 0.744], ["O", 0.9807, 0.5385, 0.6089], ["O", 0.1682, 0.7842, 0.7866], ["O", 0.2356, 0.746, 0.6653], ["O", 0.423, 0.6607, 0.6269], ["O", 0.6225, 0.1004, 0.4761], ["O", 0.4564, 0.4091, 0.4876], ["Sc", 0.113, 0.6574, 0.7451], ["Sc", 0.4482, 0.6729, 0.8538], ["O", 0.4446, 0.7883, 0.7152], ["Sc", 0.2825, 0.2648, 0.9296], ["Sc", 0.7627, 0.3293, 0.5651], ["O", 0.2238, 0.4344, 0.9309], ["O", 0.9133, 0.9707, 0.4917], ["O", 0.7308, 0.4957, 0.5795], ["O", 0.5785, 0.9091, 0.6476], ["Sc", 0.0669, 0.5959, 0.5535], ["Sc", 0.9137, 0.8977, 0.6257], ["O", 0.9711, 0.0244, 0.7819], ["Sc", 0.9196, 0.1137, 0.5765], ["O", 0.9272, 0.4012, 0.4829], ["O", 0.8372, 0.5967, 0.6846], ["O", 0.43, 0.3442, 0.9634], ["O", 0.7033, 0.3736, 0.5074], ["Sc", 0.1715, 0.9004, 0.6844], ["O", 0.3085, 0.7241, 0.894], ["O", 0.6006, 0.1047, 0.8633], ["O", 0.9535, 0.7401, 0.6394], ["O", 0.6245, 0.1425, 0.6571], ["O", 0.5694, 0.4456, 0.6486], ["Sc", 0.6533, 0.1002, 0.5944], ["Sc", 0.3076, 0.7753, 0.6071], ["O", 0.7785, 0.4551, 0.7843], ["O", 0.2916, 0.3467, 0.7374], ["O", 0.8337, 0.1136, 0.7265], ["O", 0.476, 0.3886, 0.7967], ["O", 0.4613, 0.9054, 0.4905], ["Sc", 0.7236, 0.5682, 0.5256], ["Sc", 0.1363, 0.3661, 0.7033], ["Sc", 0.1239, 0.9618, 0.7921], ["O", 0.9804, 0.5834, 0.7727], ["O", 0.8075, 0.883, 0.6798], ["Sc", 0.9778, 0.1831, 0.7494], ["O", 0.5927, 0.1458, 0.9692], ["O", 0.9513, 0.295, 0.5716], ["O", 0.6059, 0.6405, 0.8363], ["Sc", 0.2493, 0.5157, 0.8742], ["O", 0.3462, 0.1094, 0.9414], ["Sc", 0.4199, 0.3798, 0.6924], ["O", 0.7434, 0.823, 0.5002], ["O", 0.9693, 0.2637, 0.8072], ["O", 0.8716, 0.4489, 0.8606], ["O", 0.1875, 0.1893, 0.885], ["O", 0.8493, 0.8187, 0.7657], ["Sc", 0.5539, 0.2612, 0.5036], ["Sc", 0.6558, 0.5733, 0.6898], ["O", 0.1613, 0.1857, 0.9782], ["O", 0.105, 0.6186, 0.8618], ["Sc", 0.3353, 0.4672, 0.7832], ["O", 0.0507, 0.7812, 0.7095], ["Sc", 0.5351, 0.5493, 0.6019], ["O", 0.3395, 0.6465, 0.5105], ["O", 0.778, 0.141, 0.5457], ["O", 0.8182, 0.0524, 0.6217], ["Sc", 0.7192, 0.5352, 0.868], ["Sc", 0.427, 0.2458, 0.5843], ["O", 0.1306, 0.1864, 0.7199], ["Sc", 0.3374, 0.7967, 0.7633], ["O", 0.4022, 0.4342, 0.5737], ["O", 0.4415, 0.2608, 0.8882], ["O", 0.2243, 0.3193, 0.5018], ["O", 0.7905, 0.7984, 0.5887], ["O", 0.4324, 0.1653, 0.525], ["O", 0.1689, 0.4501, 0.5639], ["O", 0.127, 0.0707, 0.4761], ["O", 0.2358, 0.956, 0.7406], ["O", 0.6784, 0.9052, 0.8109], ["Sc", 0.2629, 0.398, 0.6172], ["O", 0.6449, 0.9887, 0.7299], ["Sc", 0.6158, 0.8087, 0.5968], ["Sc", 0.2759, 0.1403, 0.7445], ["Sc", 0.9581, 0.3778, 0.626], ["O", 0.3175, 0.6084, 0.8238], ["O", 0.9688, 0.342, 0.7196], ["Sc", 0.541, 0.2489, 0.8325], ["O", 0.5547, 0.292, 0.7174], ["O", 0.8848, 0.6358, 0.5393], ["O", 0.6447, 0.3743, 0.86], ["Sc", 0.1997, 0.7523, 0.8457], ["Sc", 0.7528, 0.0448, 0.6807], ["O", 0.1132, 0.339, 0.6438], ["O", 0.4137, 0.9893, 0.8782], ["O", 0.4714, 0.1112, 0.7944], ["O", 0.25, 0.2305, 0.5862], ["Sc", 0.3116, 0.4658, 0.521], ["O", 0.0833, 0.1133, 0.5605], ["Sc", 0.4574, 0.0339, 0.6575], ["O", 0.6658, 0.502, 0.927], ["O", 0.1214, 0.56, 0.4895], ["O", 0.0764, 0.7874, 0.517], ["O", 0.3792, 0.8455, 0.9821], ["Sc", 0.201, 0.0623, 0.6061], ["O", 0.4241, 0.8222, 0.814], ["O", 0.4664, 0.0824, 0.599], ["Sc", 0.1009, 0.9635, 0.5274], ["O", 0.2854, 0.6282, 0.744], ["O", 0.6269, 0.9671, 0.5571], ["Sc", 0.8062, 0.9756, 0.7719], ["Sc", 0.9568, 0.5753, 0.8335], ["Sc", 0.0896, 0.6468, 0.6498], ["O", 0.1685, 0.6795, 0.5922], ["O", 0.7985, 0.3101, 0.6284], ["Sc", 0.2491, 0.0231, 0.8892], ["Sc", 0.7199, 0.7414, 0.8009], ["Sc", 0.7333, 0.003, 0.5084], ["O", 0.6103, 0.6189, 0.4748], ["O", 0.1525, 0.67, 0.9792], ["Sc", 0.1241, 0.2823, 0.5488], ["O", 0.4461, 0.8259, 0.5683], ["O", 0.6056, 0.699, 0.9777], ["Sc", 0.8861, 0.4825, 0.7316], ["Sc", 0.8935, 0.808, 0.5312], ["O", 0.0736, 0.9805, 0.6417], ["O", 0.1956, 0.125, 0.7994], ["O", 0.3025, 0.9605, 0.6443], ["O", 0.5921, 0.6595, 0.5545], ["Sc", 0.1338, 0.2521, 0.8317], ["O", 0.9589, 0.9376, 0.5671], ["O", 0.2233, 0.3984, 0.8288], ["Sc", 0.6037, 0.8359, 0.7045], ["O", 0.1925, 0.9326, 0.9388], ["O", 0.6811, 0.705, 0.7324], ["O", 0.6015, 0.2599, 0.5704], ["Sc", 0.5221, 0.4072, 0.9096], ["O", 0.1626, 0.9203, 0.8509], ["Sc", 0.2592, 0.7831, 0.9471], ["Sc", 0.4308, 0.9914, 0.5454], ["Sc", 0.4818, 0.7379, 0.5147], ["Sc", 0.4998, 0.1093, 0.9113], ["Sc", 0.6202, 0.4004, 0.761], ["Sc", 0.5219, 0.9771, 0.8292], ["Sc", 0.8277, 0.6395, 0.6141], ["Sc", 0.3712, 0.6362, 0.689], ["O", 0.2953, 0.4873, 0.6676], ["O", 0.7265, 0.4245, 0.7092], ["O", 0.4176, 0.1024, 0.7112], ["O", 0.2524, 0.9604, 0.5596], ["O", 0.8241, 0.669, 0.8433], ["O", 0.6553, 0.6663, 0.6364], ["Sc", 0.876, 0.7545, 0.709], ["O", 0.4238, 0.5228, 0.8882], ["Sc", 0.6649, 0.316, 0.6665]]}, "structure_after_r2scan": {"lattice_angstrom": [[11.782, 0.0, 0.0], [0.0, 11.782, 0.0], [0.0, 0.0, 32.751]], "sites_fractional": [["Ga", 0.9956, 0.0122, 0.4443], ["In", 0.2293, 0.2019, 0.4546], ["Ga", 0.024, 0.4718, 0.4529], ["In", 0.1825, 0.7107, 0.4761], ["Ga", 0.5127, 0.9957, 0.4505], ["In", 0.7912, 0.3088, 0.4551], ["Ga", 0.5066, 0.5028, 0.4473], ["In", 0.7232, 0.7292, 0.4442], ["As", 0.1299, 0.3571, 0.4036], ["As", 0.3876, 0.1178, 0.408], ["As", 0.1104, 0.8575, 0.4108], ["As", 0.3722, 0.6351, 0.4116], ["As", 0.6212, 0.3715, 0.4052], ["As", 0.8798, 0.1445, 0.4055], ["As", 0.6112, 0.8718, 0.4006], ["As", 0.8927, 0.6168, 0.41], ["Ga", 0.0021, 0.2534, 0.3587], ["In", 0.2454, 0.9892, 0.3636], ["Ga", 0.9976, 0.7462, 0.3616], ["In", 0.2553, 0.5031, 0.3621], ["Ga", 0.5001, 0.2482, 0.3609], ["In", 0.753, 0.0043, 0.3609], ["Ga", 0.4889, 0.7418, 0.3604], ["In", 0.7538, 0.5025, 0.3607], ["As", 0.1151, 0.125, 0.3148], ["As", 0.385, 0.375, 0.3148], ["As", 0.1151, 0.625, 0.3148], ["As", 0.385, 0.875, 0.3148], ["As", 0.6151, 0.125, 0.3148], ["As", 0.885, 0.375, 0.3148], ["As", 0.6151, 0.625, 0.3148], ["As", 0.885, 0.875, 0.3148], ["Ga", 0.0, 0.0, 0.2698], ["In", 0.25, 0.25, 0.2698], ["Ga", 0.0, 0.5, 0.2698], ["In", 0.25, 0.75, 0.2698], ["Ga", 0.5, 0.0, 0.2698], ["In", 0.75, 0.25, 0.2698], ["Ga", 0.5, 0.5, 0.2698], ["In", 0.75, 0.75, 0.2698], ["As", 0.1151, 0.375, 0.2248], ["As", 0.385, 0.125, 0.2248], ["As", 0.1151, 0.875, 0.2248], ["As", 0.385, 0.625, 0.2248], ["As", 0.6151, 0.375, 0.2248], ["As", 0.885, 0.125, 0.2248], ["As", 0.6151, 0.875, 0.2248], ["As", 0.885, 0.625, 0.2248], ["Ga", 0.0, 0.25, 0.1799], ["In", 0.25, 0.0, 0.1799], ["Ga", 0.0, 0.75, 0.1799], ["In", 0.25, 0.5, 0.1799], ["Ga", 0.5, 0.25, 0.1799], ["In", 0.75, 0.0, 0.1799], ["Ga", 0.5, 0.75, 0.1799], ["In", 0.75, 0.5, 0.1799], ["As", 0.1151, 0.125, 0.1349], ["As", 0.385, 0.375, 0.1349], ["As", 0.1151, 0.625, 0.1349], ["As", 0.385, 0.875, 0.1349], ["As", 0.6151, 0.125, 0.1349], ["As", 0.885, 0.375, 0.1349], ["As", 0.6151, 0.625, 0.1349], ["As", 0.885, 0.875, 0.1349], ["Ga", 1.0, 0.9956, 0.0897], ["In", 0.251, 0.2518, 0.0898], ["Ga", 0.9941, 0.5034, 0.0889], ["In", 0.253, 0.7476, 0.088], ["Ga", 0.4948, 0.0063, 0.0918], ["In", 0.7504, 0.2565, 0.0878], ["Ga", 0.4993, 0.4977, 0.0887], ["In", 0.7575, 0.7471, 0.0871], ["As", 0.1249, 0.3922, 0.0445], ["As", 0.38, 0.1217, 0.045], ["As", 0.1248, 0.8876, 0.0431], ["As", 0.3806, 0.6119, 0.0419], ["As", 0.6169, 0.3836, 0.0402], ["As", 0.8852, 0.1241, 0.04], ["As", 0.6121, 0.8854, 0.0483], ["As", 0.8766, 0.6117, 0.0361], ["Ga", 0.0481, 0.2299, 0.0107], ["In", 0.2572, 0.0113, 0.9888], ["Ga", 0.0473, 0.7149, 0.0138], ["In", 0.2545, 0.4908, 0.986], ["Ga", 0.4913, 0.2512, 0.0006], ["In", 0.6928, 0.0513, 0.0047], ["Ga", 0.4911, 0.7619, 0.0056], ["In", 0.6767, 0.5451, 0.9856], ["O", 0.3762, 0.2735, 0.6419], ["O", 0.0641, 0.5257, 0.6993], ["O", 0.6571, 0.2344, 0.7889], ["O", 0.478, 0.5152, 0.7178], ["Sc", 0.7967, 0.3175, 0.8218], ["Sc", 0.5462, 0.1245, 0.745], ["O", 0.9615, 0.5192, 0.6115], ["O", 0.1525, 0.7736, 0.7857], ["O", 0.2239, 0.7386, 0.6599], ["O", 0.403, 0.6342, 0.6241], ["O", 0.6182, 0.0941, 0.4771], ["O", 0.4469, 0.4033, 0.4867], ["Sc", 0.0968, 0.6451, 0.7456], ["Sc", 0.4352, 0.6611, 0.8516], ["O", 0.4282, 0.7739, 0.7132], ["Sc", 0.2682, 0.2529, 0.9289], ["Sc", 0.754, 0.3194, 0.566], ["O", 0.2143, 0.4238, 0.9293], ["O", 0.9088, 0.9753, 0.4894], ["O", 0.7118, 0.4859, 0.5807], ["O", 0.5622, 0.8999, 0.6468], ["Sc", 0.045, 0.5659, 0.5558], ["Sc", 0.8951, 0.8848, 0.6242], ["O", 0.9572, 0.0163, 0.7793], ["Sc", 0.9054, 0.1085, 0.5806], ["O", 0.927, 0.3855, 0.4822], ["O", 0.8213, 0.5832, 0.6835], ["O", 0.4128, 0.345, 0.9654], ["O", 0.697, 0.3691, 0.5075], ["Sc", 0.1581, 0.8912, 0.6815], ["O", 0.298, 0.7124, 0.8926], ["O", 0.5894, 0.0923, 0.8636], ["O", 0.9372, 0.7276, 0.6379], ["O", 0.6066, 0.1307, 0.6562], ["O", 0.5561, 0.4311, 0.6485], ["Sc", 0.6392, 0.0893, 0.5935], ["Sc", 0.292, 0.7423, 0.6015], ["O", 0.7651, 0.4416, 0.7839], ["O", 0.2787, 0.3321, 0.7371], ["O", 0.8146, 0.1014, 0.725], ["O", 0.4623, 0.3745, 0.7965], ["O", 0.453, 0.898, 0.49], ["Sc", 0.7101, 0.556, 0.5259], ["Sc", 0.1274, 0.3571, 0.7014], ["Sc", 0.1094, 0.9518, 0.7912], ["O", 0.9656, 0.5663, 0.7723], ["O", 0.7895, 0.8677, 0.6786], ["Sc", 0.9598, 0.1731, 0.7463], ["O", 0.5821, 0.1446, 0.9691], ["O", 0.9387, 0.288, 0.5746], ["O", 0.593, 0.6286, 0.8342], ["Sc", 0.2367, 0.5051, 0.8729], ["O", 0.3364, 0.1002, 0.9413], ["Sc", 0.4069, 0.365, 0.6923], ["O", 0.7415, 0.8167, 0.499], ["O", 0.9562, 0.257, 0.8029], ["O", 0.8584, 0.4359, 0.8603], ["O", 0.1765, 0.1782, 0.8837], ["O", 0.8379, 0.8067, 0.7645], ["Sc", 0.5448, 0.2521, 0.504], ["Sc", 0.6382, 0.5601, 0.6901], ["O", 0.1545, 0.1772, 0.9777], ["O", 0.0934, 0.6076, 0.8603], ["Sc", 0.3218, 0.4522, 0.7828], ["O", 0.0389, 0.7618, 0.7063], ["Sc", 0.526, 0.5323, 0.6008], ["O", 0.3253, 0.6417, 0.5126], ["O", 0.7689, 0.1354, 0.5469], ["O", 0.7996, 0.0384, 0.6222], ["Sc", 0.7059, 0.5245, 0.8667], ["Sc", 0.414, 0.2345, 0.5827], ["O", 0.1137, 0.1787, 0.7191], ["Sc", 0.3209, 0.7868, 0.7615], ["O", 0.3909, 0.4196, 0.5726], ["O", 0.4317, 0.2499, 0.8896], ["O", 0.2115, 0.3136, 0.5016], ["O", 0.776, 0.7799, 0.5881], ["O", 0.4188, 0.156, 0.5223], ["O", 0.1573, 0.4354, 0.5641], ["O", 0.1209, 0.0684, 0.4748], ["O", 0.2184, 0.9445, 0.7391], ["O", 0.6662, 0.8924, 0.8098], ["Sc", 0.2511, 0.383, 0.6167], ["O", 0.628, 0.9738, 0.7293], ["Sc", 0.603, 0.7997, 0.596], ["Sc", 0.2594, 0.1284, 0.743], ["Sc", 0.9419, 0.3612, 0.6335], ["O", 0.3041, 0.5961, 0.8219], ["O", 0.948, 0.33, 0.7082], ["Sc", 0.5283, 0.2361, 0.8333], ["O", 0.5419, 0.2791, 0.718], ["O", 0.8719, 0.618, 0.5383], ["O", 0.6308, 0.3641, 0.8596], ["Sc", 0.1881, 0.7422, 0.8447], ["Sc", 0.7328, 0.0294, 0.6799], ["O", 0.1036, 0.3229, 0.6426], ["O", 0.4026, 0.977, 0.8786], ["O", 0.4595, 0.0982, 0.7956], ["O", 0.2378, 0.2185, 0.5845], ["Sc", 0.2999, 0.4566, 0.5207], ["O", 0.0652, 0.1055, 0.5607], ["Sc", 0.443, 0.0304, 0.657], ["O", 0.6525, 0.4945, 0.9262], ["O", 0.1114, 0.5512, 0.4907], ["O", 0.0598, 0.7884, 0.5151], ["O", 0.3774, 0.8425, 0.9808], ["Sc", 0.1855, 0.0539, 0.6051], ["O", 0.4073, 0.8104, 0.8127], ["O", 0.4543, 0.0705, 0.5967], ["Sc", 0.0778, 0.9626, 0.5255], ["O", 0.268, 0.6193, 0.7418], ["O", 0.623, 0.954, 0.5571], ["Sc", 0.792, 0.9631, 0.7708], ["Sc", 0.9441, 0.5616, 0.8333], ["Sc", 0.073, 0.6367, 0.6506], ["O", 0.146, 0.6584, 0.5905], ["O", 0.7813, 0.2913, 0.6282], ["Sc", 0.2377, 0.0115, 0.8885], ["Sc", 0.7068, 0.7283, 0.7994], ["Sc", 0.7317, 0.9969, 0.5094], ["O", 0.6043, 0.6118, 0.4739], ["O", 0.1562, 0.6585, 0.9796], ["Sc", 0.1082, 0.2722, 0.5484], ["O", 0.4316, 0.8158, 0.5675], ["O", 0.6035, 0.6969, 0.9767], ["Sc", 0.8722, 0.4682, 0.7302], ["Sc", 0.883, 0.7913, 0.532], ["O", 0.0545, 0.9668, 0.639], ["O", 0.1824, 0.1138, 0.7982], ["O", 0.2821, 0.9739, 0.6477], ["O", 0.5782, 0.6495, 0.5537], ["Sc", 0.1202, 0.2403, 0.8302], ["O", 0.933, 0.9316, 0.5651], ["O", 0.2098, 0.3861, 0.8276], ["Sc", 0.5875, 0.8222, 0.7028], ["O", 0.1861, 0.9194, 0.9384], ["O", 0.6669, 0.6926, 0.7318], ["O", 0.5882, 0.2494, 0.568], ["Sc", 0.51, 0.3986, 0.9091], ["O", 0.1509, 0.9104, 0.8499], ["Sc", 0.2575, 0.7724, 0.9465], ["Sc", 0.4093, 0.9816, 0.5444], ["Sc", 0.4706, 0.7304, 0.5143], ["Sc", 0.4895, 0.0971, 0.9119], ["Sc", 0.6078, 0.3862, 0.7618], ["Sc", 0.5101, 0.9647, 0.8298], ["Sc", 0.81, 0.6241, 0.6163], ["Sc", 0.3545, 0.6227, 0.6879], ["O", 0.2766, 0.4691, 0.6686], ["O", 0.7114, 0.4129, 0.7094], ["O", 0.4052, 0.094, 0.7121], ["O", 0.2368, 0.955, 0.5577], ["O", 0.8111, 0.6556, 0.8417], ["O", 0.6359, 0.6556, 0.6372], ["Sc", 0.8605, 0.7417, 0.7081], ["O", 0.4119, 0.5121, 0.8864], ["Sc", 0.6504, 0.3021, 0.6672]]}, "definitions": "The barrier for holes is the channel's valence edge less the insulator's, and that for electrons is the insulator's conduction edge less the channel's. By our own rule, the glass's valence edge passes over one filled level for every 20 anions, which in oxides usually puts it 0.2 to 0.7 eV under the highest, and with nitrogen can put it further. Its conduction edge passes over up to as many empty levels that are spread over fewer than ten atoms.", "run_times": ["r²SCAN and HSE06 on the channel's crystal in our DFT code (8 atoms): 279 s on 16 vCPUs (AMD EPYC).", "melt, quench and vibrations of the glass with PET-MAD, 6 runs (105 atoms): 959 to 2,937 s each on 4 vCPUs (AMD EPYC, Intel Xeon).", "r²SCAN relaxation of the glass in our DFT code, 6 runs (105 atoms): 75 to 466 s each on 16 vCPUs (AMD EPYC, Intel Xeon).", "levels of the glass in our DFT code, once with HSE06 and twice with dielectric-dependent PBE0, 6 runs (105 atoms): 253 to 497 s each on 16 vCPUs (AMD EPYC).", "melt and quench of the insulator on the channel with PET-MAD, 10 runs (245 atoms): 587 to 1,402 s each on 16 vCPUs (AMD EPYC, Intel Xeon).", "r²SCAN relaxation of the stack in our DFT code, 10 runs (245 atoms): 255 to 1,276 s each on 16 vCPUs (AMD EPYC, Intel Xeon)."]}